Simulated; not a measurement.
{"formula": "TlBO2", "space_group": "P4_1", "property": "refractive index and optical absorption", "method": {"name": "r²SCAN by independent particles, moved to HSE06's gap, without excitons, local fields, phonons or spin–orbit coupling", "program": "dft", "known_error": "In our tests on 54 crystals with direct gaps over 1.2 eV, it missed the refractive index measured below the gap by 3% on average, while Abbe numbers were about a quarter too high, and absorption near the edge was often only half the measured."}, "notes": ["If p, d or f levels of Tl form a band edge, spin–orbit coupling mixes them, which can brighten a weak or forbidden transition, though not one that parity forbids, and can shrink the spread between polarisations.", "The onsets share the error of HSE06's gap. In our tests on 150 semiconductors to which it gave 1 to 4 eV, HSE06 missed the measured gap by 0.3 eV on average, and was up to about 1 eV too narrow in ionic ones.", "The remaining notes are on the crystal's structure and ground state.", "The gap in r²SCAN is typically 20 to 30% too narrow, by our tests.", "With spin–orbit coupling a gap in r²SCAN is usually too narrow, so it needn't be nearer the real one than the gap without."], "caution": "Some of these results are doubtful; see the notes after them.", "structure": {"cell": {"a": 7.423, "c": 9.381}, "sites": [["Tl", "4a", 0.0253, 0.2624, 0], ["Tl", "4a", 0.2664, 0.732, 0.1598], ["B", "4a", 0.1376, 0.5386, 0.7349], ["B", "4a", 0.406, 0.4532, 0.8847], ["O", "4a", 0.0411, 0.4504, 0.2134], ["O", "4a", 0.212, 0.499, 0.8666], ["O", "4a", 0.2545, 0.5736, 0.622], ["O", "4a", 0.4614, 0.5149, 0.025]], "relaxed_in": "r²SCAN", "starting_structure": "a measured one from the Crystallography Open Database"}, "values": {"refractive_index_at_long_wavelengths": 1.97, "electronic_permittivity": 3.87, "refractive_index_at_589_nm": 2.04, "refractive_index_at_589_nm_by_polarisation": {"across c": 2.01, "along c": 2.09}, "birefringence_at_long_wavelengths": 0.065, "birefringence_at_589_nm": 0.084, "abbe_number": 18, "onset_of_direct_absorption_at_1_per_μm_eV": 4.0, "onset_above_band_gap_eV": 0.22, "onset_of_direct_absorption_at_10_per_μm_eV": 4.15, "direct_absorption_at_589_nm_per_μm": 0, "efficiency_of_an_ideal_solar_cell_0.5_μm_thick_by_direct_absorption_percent": 0.0}, "ground_state": {"method": "r²SCAN", "program": "dft", "energy_above_hull_meV_per_atom": 0, "magnetic_order": "none"}, "notes_on_the_results": {"notes": ["Every transition is moved up by 0.61 eV, which makes the least direct gap 3.79 eV, as in HSE06. That is also its band gap.", "The transition across r²SCAN's least direct gap, at M, is forbidden or nearly so: its Kane energy 2|p|²/m is under 0.01 eV. The first transition at that point whose mean Kane energy is 1 eV or more lies 0.37 eV higher.", "Some polarisation reaches 1 per μm at 3.97 eV, and at 4.07 eV all of them do, a spread of 0.10 eV. By axis, it is first reached at 4.07 eV across c and 3.97 eV along c.", "Up to 11 eV, the mean ε₂, smoothed by 0.1 eV, has peaks of 4.9 at 5.9 eV and 3.5 at 7.8 eV.", "Spin–orbit coupling, which is left out, narrows the least direct gap by 0.13 eV, and may move the onsets by as much."]}, "run_times": {"this_property": ["HSE06 single point with band energies (32 atoms, 18 k-points, bands at 5 k-points): 66 s on 16 vCPUs (AMD EPYC).", "r²SCAN single point with independent-particle optics, 2 runs (32 atoms, 36 k-points): 68 s (1 k-point for the optics, 53 empty bands) and 15 min (106 empty bands, k·p interpolation between the k-points) on 4 vCPUs (AMD EPYC).", "Together these used 80 vCPU-minutes."]}}